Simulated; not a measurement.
{"formula": "ErZnAl", "space_group": "P6_3/mmc", "property": "relaxed structure and formation energy", "method": {"name": "r²SCAN", "program": "our DFT code", "known_error": "On compounds of trivalent lanthanides with 4f in the core in our tests, it missed measured volumes by 1.5% and five formation enthalpies by 0.1 eV per atom on average. Its competing phases and elements may have used one too. Put on one zero, their energies agreed within 0.13 meV per atom in nine of ten, but about one magnetic run in fifty ended in another state."}, "notes": ["A learned potential took the relaxation's first steps, and DFT finished it. No distortion of lower symmetry was looked for, except any that an order of spins or orbitals brings, so the crystal may be unstable against one.", "The hull is built from a list of measured and predicted phases of these elements, in the same method. Most of those were relaxed by a learned potential and then loosely by DFT, which in a few left the potential's cell as it was.", "The states at the Fermi level are averaged over about 0.1 eV.", "A real form can lie above another if it is made at high pressure or temperature. DFT can also misrank two forms, as r²SCAN puts rutile above anatase, and hcp Co above bcc.", "Er is calculated as trivalent, with its 4f electrons held in the core, so their moment and levels are left out. Its PAW file is pslibrary's, regenerated with an added f projector that was set by agreement with VASP.", "Holding 4f in the core leaves false steps in formation energy from one lanthanide to the next. The energy above the hull mostly cancels these steps. A frozen 4f shell overstates the lanthanides' contraction. In our r²SCAN tests against measured cells, insulators' volumes were typically 2% too large with Pr or Nd and 1 to 2% too small with Dy to Tm, against 0.5% too large with Y, La or Lu."], "structure": {"cell": {"a": 4.412, "c": 7.1}, "sites": [["Er", "2a", 0, 0, 0], ["Zn", "2c", "1/3", "2/3", 0.25], ["Al", "2d", "1/3", "2/3", 0.75]], "relaxed_in": "r²SCAN", "before_relaxation": {"source": "a calculated one from the Materials Project", "space_group": "P6_3/mmc", "cell": {"a": 4.42, "c": 7.063}, "sites": [["Er", "2a", 0, 0, 0], ["Zn", "2c", "1/3", "2/3", 0.25], ["Al", "2d", "1/3", "2/3", 0.75]]}}, "values": {"formation_energy_eV_per_atom": -0.502, "energy_above_hull_meV_per_atom": 27, "band_gap_eV": 0.0, "states_at_fermi_level_per_eV_per_atom": 0.6, "unenhanced_sommerfeld_coefficient_mJ_per_K2_per_mol_of_atoms": 1.42, "density_g_per_cm3": 7.2, "volume_Å3_per_atom": 19.95, "magnetic_order_without_4f_moments": "none", "dimensions_of_bonding": 3, "is_polar": false, "nearest_neighbours_Å": {"Zn–Al": 2.55, "Er–Zn": 3.1}, "neighbours": {"Er": "6 Zn at 3.10 Å, 6 Al at 3.10 Å and 2 Er at 3.55 Å", "Zn": "3 Al at 2.55 Å and 6 Er at 3.10 Å", "Al": "3 Zn at 2.55 Å and 6 Er at 3.10 Å"}, "lowest_mixture_of_other_formulas": [{"formula": "ErAl2", "space_group": "Fd-3m", "share_of_atoms": 0.5, "formation_energy_eV_per_atom": -0.58, "structure_is_from": "the Materials Project"}, {"formula": "ErZn2", "space_group": "Imma", "share_of_atoms": 0.5, "formation_energy_eV_per_atom": -0.455, "structure_is_from": "the Materials Project"}], "energy_above_that_mixture_meV_per_atom": 15}, "notes_on_the_results": {"notes": ["The formation energy is relative to hcp Er (taken without spin, though weak 5d moments would lower it by about 20 meV per atom), hcp Zn and fcc Al.", "The crystal lies 27 meV per atom above another structure of this formula, one built by analogy with a form of ErZnGa, in space group P6_3mc. That structure has a formation energy of −0.530 eV per atom and 19.9 Å³ per atom, and is listed with 6 atoms in its primitive cell. On its own mesh of k-points, that structure's gap is zero in r²SCAN.", "The relaxed crystal is itself among the listed phases, one from the Materials Project, and the Materials Project or the COD lists a sample in its space group.", "No lower state came from starting with parallel or opposed spins."]}, "run_times": {"relaxation_and_ground_state": ["Our DFT code, r²SCAN single point, 12 runs: from 6 s (6 atoms, 384 k-points, light settings) to 24 s (12 atoms, 192 k-points, spin-polarised, light settings) on 4 vCPUs, summing to 2.4 min.", "Our DFT code, r²SCAN single point (12 atoms, 256 k-points, spin-polarised, light settings): 12 s on 16 vCPUs (AMD EPYC).", "Our DFT code, r²SCAN relaxation (6 atoms, 486 k-points, 5 steps): 13 s on 4 vCPUs (AMD EPYC).", "Our DFT code, r²SCAN single point with band energies (6 atoms, 486 k-points, bands at 174 k-points): 11 s on 4 vCPUs (AMD EPYC).", "Together these used 14 vCPU-minutes."]}}